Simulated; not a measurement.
{"step": "N2H4* → 2 NH2*", "covered_by": "Cl*, 8 in the cell, or 7.8 a nm²", "face": "Ir(111)", "about": "Part of a network of reactions for the thermal atomic layer deposition of Ir on itself. The slab was cut from the crystal at rev-vdW-DF2's lattice (a = 3.859 Å), and is 11.1 Å thick, with its lowest 67% of atoms held. In rev-vdW-DF2's tests of this slab with Cl, CO and an adatom, a finer k-mesh than the energies' moved an energy of adsorption by up to 0.02 eV (1.0%), a wider cell (where the site was the same) by 0.05 eV (2.3%), and more held layers by 0.06 eV (2.9%), where the percentages are of those energies' mean size.", "method": "Plane-wave PAW DFT in our DFT code. rev-vdW-DF2 made the structures and vibrations, from starts that learned potentials proposed, and r²SCAN+rVV10, optB88-vdW and RPBE are single points on those structures. optB88-vdW is close kin to rev-vdW-DF2, so their agreement shows little. RPBE has no dispersion, so it binds large fragments too weakly, to the slab and to each other. A star marks what is adsorbed. Energies are electronic, with no zero-point energy unless they say so. PET-MAD ran with D3 dispersion. The slab is Ir96, with its lowest 64 atoms held, in a cell of 1.03 nm² by 27.5 Å, with a dipole correction. Its k-mesh is 2×2 shifted for structures and 3×3 shifted for energies, which are extrapolated from a Gaussian smearing of 0.2 eV. Each energy had a search for lower electronic states. rev-vdW-DF2's also tested for a magnet, and the other methods have spin only where it found one. In a bond or a structure the slab's atoms are marked (s) and the layer's (l), and z is from the slab's highest atom under the layer alone. Atoms count as bonded within 1.22 times the sum of their covalent radii plus 0.1 Å, and hollows of different stacking aren't told apart. Wavenumbers are with the slab held still, so by the reduced mass the stretch of a bond to one of its atoms is too low, by up to about half where that atom is much the lighter. The layer is held still too, so the stretch of a heavy atom's bond to one of its light atoms can be several times too low. The layer's copies are spectators, and whatever the equation names is added to them. Every structure has that same count, which stay whole on the slab but are arranged anew, and its energy is taken against the layer alone, as its own search arranged it, which needn't be the lowest way. What is added can squeeze the spectators into the rest of a small cell, which can cost more than on a wide face at this coverage. Only a metal atom that is added, bare or in a complex, may bond to spectators, and not if one of its ligands is their like. Any other bond to one counts as another species, and so as another step. Whether such a layer would form, or last at a process's temperature, isn't tested here. Each reactant and product is at its lowest found, in a cell of its own with the whole layer.", "the_layer_alone_in_rev-vdW-DF2": {"copies_by_their_bonds": {"Cl to 1 Ir": 4, "Cl to 3 Ir": 4}}, "search": "The learned potential PET-MAD began 18 scans and 40 guesses with the bonds half made, tried tops in 64 further arrangements of the spectators, and refined the lowest. DFT tried 3 of its lowest paths, and a lower one may exist. Moves between sites, of the spectators too, are taken to be faster than the step.", "known_errors": ["Against 15 barriers of small molecules on Ru, Rh, Ir and NiAl, derived from measurements (three are those of functionals that match molecular beams, one of them RPBE), the mean absolute error was 0.41 eV (46% of the mean size) in rev-vdW-DF2, 0.50 (55%) in r²SCAN+rVV10, 0.35 (39%) in optB88-vdW and 0.16 (18%) in RPBE. On average rev-vdW-DF2 put the 7 from the gas 0.56 eV (77%) too low, the 5 splittings on the surface 0.29 eV (31%) too low and the 3 recombinations 0.28 eV (22%) too high. In rev-vdW-DF2, 29 differences between them of over 0.2 eV (0.87 on average) were 58% off, and 86% had the right sign. So rev-vdW-DF2 missed our pass mark (0.2 eV and 25%, with differences under 50% off and 85% right in sign). RPBE met it. Trends between faces are barely tested. No measured case had a halogen, a precursor or a large ligand, or was on Mo or a silicide.", "That check is of clean faces. Among spectators only two values were checked, water's binding among O on Ru and CO's barrier to burning among O on Rh (with 0.44 of a layer, against the measured 0.5), and the mean absolute error was 0.18 eV (20% of the mean size) in rev-vdW-DF2, 0.33 (37%) in r²SCAN+rVV10, 0.18 (21%) in optB88-vdW and 0.27 (30%) in RPBE. These are too few for a pass.", "A lower arrangement may exist. A fragment that is no step's reactant has seldom had such a start.", "Of 161 random states and tops on covered faces, a search twice as long from another seed found one lower by over 0.1 eV for 29 (18%), by 1.12 eV at most, and only a higher one for 25. It found one for 1 of the 2 that had none.", "In 14 random cases with no spin in the narrower cells, VASP's r²SCAN+rVV10 gave the saddles' heights over their two ends within 0.008 eV of this program's on average (1.0% of their mean size), and 0.04 eV at worst."], "outcome": "The top is a saddle that was converged on DFT's forces, with a negative curvature along its mode. DFT relaxations from its two sides gave the structures before and after it. Those could stop at 0.05 eV/Å, so either may be a shelf and no true minimum. The saddle's mode hardly changes the reacting N–N distance, so it's mainly another motion, such as a turn, a slide or an approach to the slab.", "top_above_the_reactants_eV": {"covered": {"rev-vdW-DF2": 1.09, "r²SCAN+rVV10": 1.28, "optB88-vdW": 1.07, "RPBE": 1.14, "range": "0.21 eV, 18% of their mean size (0.21 eV without RPBE)"}, "clean": {"rev-vdW-DF2": 0.23, "r²SCAN+rVV10": 0.32, "optB88-vdW": 0.18, "RPBE": 0.2}}, "top_above_the_free_molecule_eV": {"covered": {"rev-vdW-DF2": -1.13, "r²SCAN+rVV10": -1.24, "optB88-vdW": -1.15, "RPBE": 0.19, "range": "1.43 eV, 154% of their mean size (0.11 eV without RPBE)", "signs": "differ, but only by RPBE's"}, "clean": {"rev-vdW-DF2": -1.5, "r²SCAN+rVV10": -1.67, "optB88-vdW": -1.46, "RPBE": -0.54}}, "top_above_the_products_eV": {"covered": {"rev-vdW-DF2": 0.73, "r²SCAN+rVV10": 0.89, "optB88-vdW": 0.72, "RPBE": 0.75, "range": "0.17 eV, 22% of their mean size (0.17 eV without RPBE)"}, "clean": {"rev-vdW-DF2": 1.4, "r²SCAN+rVV10": 1.59, "optB88-vdW": 1.36, "RPBE": 1.32}}, "reaction_energy_eV": {"covered": {"rev-vdW-DF2": 0.36, "r²SCAN+rVV10": 0.39, "optB88-vdW": 0.34, "RPBE": 0.39, "range": "0.05 eV, 14% of their mean size (0.05 eV without RPBE)", "signs": "agree"}, "clean": {"rev-vdW-DF2": -1.17, "r²SCAN+rVV10": -1.27, "optB88-vdW": -1.18, "RPBE": -1.12}}, "rise_of_the_top_from_the_clean_face_eV": {"rev-vdW-DF2": 0.37, "r²SCAN+rVV10": 0.44, "optB88-vdW": 0.31, "RPBE": 0.73, "range": "0.42 eV, 91% of their mean size (0.13 eV without RPBE)", "signs": "agree"}, "rates": {"about": "By transition-state theory, at kT/h over the highest in free energy of the top and the two sides, with no tunnelling, diffusion or count of equivalent paths. Where two fragments meet, a constant is per site, and is to be multiplied by both coverages. The adsorbate's atoms vibrate harmonically on a rigid slab, with imaginary modes and those under 50 cm⁻¹ raised to that, which understates the entropy of what is loosely bound. They leave out the layer's own vibrations and the entropy of its arrangements.", "°C": [200, 300, 400], "forward": {"rev-vdW-DF2_zero_point_change_to_the_top_eV": -0.2, "rev-vdW-DF2_prefactor_over_the_top_at_300_°C_per_s": "6.4e+13", "log10_rate_constant_per_s": {"rev-vdW-DF2": [4.1, 6.0, 7.3], "r²SCAN+rVV10": [2.1, 4.3, 5.9], "optB88-vdW": [4.3, 6.1, 7.4], "RPBE": [3.6, 5.5, 6.9], "range": [2.2, 1.8, 1.5], "range_without_RPBE": [2.2, 1.8, 1.5]}}, "backward": {"rev-vdW-DF2_zero_point_change_to_the_top_eV": -0.14, "rev-vdW-DF2_prefactor_over_the_top_at_300_°C_per_s": "9.7e+13", "log10_rate_constant_per_s": {"rev-vdW-DF2": [7.5, 8.8, 9.7], "r²SCAN+rVV10": [5.8, 7.4, 8.5], "optB88-vdW": [7.5, 8.8, 9.7], "RPBE": [7.3, 8.6, 9.5], "range": [1.7, 1.4, 1.2], "range_without_RPBE": [1.7, 1.4, 1.2]}}, "from_the_gas": {"about": "Of an ideal gas that is trapped at every collision, and then either leaves or takes this step, on 15 sites a nm². It assumes a free way to where the path begins, which may be a ready hole in the layer, so the real chance may be orders of magnitude lower.", "collisions_per_site_and_s_at_10_Pa": [14000.0, 13000.0, 12000.0], "log10_chance_per_collision_if_the_way_in_is_free": {"rev-vdW-DF2": [0.0, 0.0, 0.0], "r²SCAN+rVV10": [0.0, 0.0, 0.0], "optB88-vdW": [0.0, 0.0, 0.0], "RPBE": [-5.8, -5.4, -5.1], "range": [5.8, 5.4, 5.1], "range_without_RPBE": [0.0, 0.0, 0.0]}}}, "in_rev-vdW-DF2": {"apart": {"N2H4*": "N to 1 Ir (×2)", "NH2*": "N to 2 Ir"}, "along_the_path": {"before": {"eV_against_the_top_on_the_structures_mesh": -0.93, "parting_N1–N4_Å": 1.47, "bonded": "N to 1 Ir (×2)"}, "top": {"eV_against_the_top_on_the_structures_mesh": 0.0, "parting_N1–N4_Å": 2.87, "bonded": "N to 1 Ir (×2)"}, "after": {"eV_against_the_top_on_the_structures_mesh": -0.07, "parting_N1–N4_Å": 2.83, "bonded": "N to 1 Ir (×2)"}}, "at_the_top": {"bonds_to_the_slab_Å": {"N1–Ir(s)": [1.93], "N4–Ir(s)": [1.89]}, "own_bonds_Å": {"N1–H2": 1.03, "N1–H3": 1.02, "N4–H5": 1.03, "N4–H6": 1.03}, "bader_charge_e": -0.18, "bader_charges_e": {"N1": -0.94, "H2": 0.41, "H3": 0.4, "N4": -0.9, "H5": 0.42, "H6": 0.42}, "work_function_eV": {"the_layer_alone": 6.01, "with_it": 5.61}, "wavenumbers_cm-1": "206i 174 199 269 316 330 429 558 639 648 858 866 1457 1479 3220 3228 3387 3411", "to_the_nearest_spectators_Å": ["H2–Cl(l) 2.11", "H5–Cl(l) 2.24", "H6–Cl(l) 2.34"], "structure_Å": "N1 0.00 0.00 1.99; H2 -0.14 0.88 2.50; H3 -0.43 -0.81 2.45; N4 2.87 0.05 1.97; H5 3.62 0.48 2.52; H6 2.05 -0.31 2.48; Ir(s) 0.10 0.05 0.07; Ir(s) 2.87 0.02 0.08; Cl(l) -1.32 2.63 2.35; Cl(l) 4.31 2.60 2.35; Cl(l) 1.34 -2.53 2.34"}}, "doubts": ["The barrier to getting through the layer from the gas has no estimate here, and may be what limits this step."], "run_times": ["a search for a fragment's layers with the learned potential PET-MAD (112 atoms): 2,053 s on 16 vCPUs (AMD EPYC).", "anneals by molecular dynamics, and relaxations with a learned potential, and not DFT (104 atoms): 101 s on one shared H100.", "relaxations with a learned potential, and not DFT (104 atoms): 1 s on one shared H100.", "rev-vdW-DF2 relaxation of a slab in our DFT code, 5 runs (104 atoms): 65 to 213 s each on 16 vCPUs (AMD EPYC, Intel Xeon).", "rev-vdW-DF2 single point on a slab in our DFT code, with a search for lower electronic states, 3 runs (104 to 110 atoms): 75 to 1,272 s each on 16 vCPUs (AMD EPYC, Intel Xeon).", "a search for a fragment's poses with the learned potential PET-MAD (102 atoms): 273 s on 16 vCPUs (AMD EPYC).", "a search for a step's saddles with the learned potential PET-MAD, 2 runs (102 to 110 atoms): 849 to 1,842 s each on 16 vCPUs (AMD EPYC).", "a search for a fragment's poses among spectators with the learned potential PET-MAD (110 atoms): 723 s on 16 vCPUs (AMD EPYC).", "rev-vdW-DF2 search for a saddle and its ends in our DFT code, with the learned potential PET-MAD choosing the steps (110 atoms): 4,867 s on 16 vCPUs (Intel Xeon).", "r²SCAN+rVV10 single point on a slab in our DFT code, with a search for lower electronic states, 2 runs (104 to 110 atoms): 242 to 406 s each on 16 vCPUs (AMD EPYC).", "optB88-vdW single point on a slab in our DFT code, with a search for lower electronic states, 2 runs (104 to 110 atoms): 56 to 164 s each on 16 vCPUs (AMD EPYC, Intel Xeon).", "RPBE single point on a slab in our DFT code, with a search for lower electronic states, 2 runs (104 to 110 atoms): 60 to 105 s each on 16 vCPUs (AMD EPYC).", "rev-vdW-DF2 force constants of an adsorbate by finite differences in our DFT code (110 atoms): 1,610 s on 16 vCPUs (Intel Xeon)."]}